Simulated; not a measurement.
{"formula": "TaMoC", "space_group": "P3m1", "property": "Bader charges", "method": {"name": "r²SCAN, with Bader's analysis of the density", "program": "our DFT code", "known_error": "In our tests on over 100 crystals, our DFT code's and VASP's mean charges of an element differed by 0.01 e in the median, and by about 0.3 e at most, in perchlorates, where our DFT code's match a calculation with all the electrons."}, "notes": ["A Bader charge is not an oxidation state: in a salt it's usually smaller, and in an alloy it also counts how the atoms share the space.", "Our own script averages the atoms' charges, and gives any maximum of the density on a bond between two like atoms of a non-metal or metalloid to those atoms.", "Electrons between the atoms, as in an electride, count as an atom's unless the density has a maximum there.", "The values leave out spin–orbit coupling."], "caution": "The crystal's structure or ground state is in some doubt; see the notes after the results.", "values": {"mean_charges_e": {"Ta": 1.22, "Mo": 0.53, "C": -1.75}, "mean_basin_volumes_Å3": {"Ta": 14.0, "Mo": 15.3, "C": 10.1}}, "structure": {"cell": {"a": 3.095, "c": 4.747}, "sites": [["Ta", "1a", 0, 0, 0], ["Mo", "1b", "1/3", "2/3", 0.5017], ["C", "1c", "2/3", "1/3", 0.2592]], "relaxed_in": "r²SCAN", "starting_structure": "a calculated one from the Alexandria database"}, "ground_state": {"method": "r²SCAN", "program": "our DFT code", "energy_above_hull_meV_per_atom": 58, "magnetic_order": "none"}, "notes_on_the_results": {"notes": ["The remaining notes are on the crystal's structure and ground state.", "Another structure of this formula, one built by analogy with a form of TaMoN, in space group P4/nmm, lies 55 meV per atom below the crystal."]}, "run_times": {"this_property": ["Our DFT code, r²SCAN single point with Bader charges (3 atoms, 6,174 k-points): 26 s on 4 vCPUs (AMD EPYC)."]}}